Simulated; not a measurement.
{"formula": "MgSc5N6", "space_group": "C2/m", "property": "surface energy and work function", "of": {"face": "(1 3 1)", "termination": "MgSc5N6, with MgSc5N6 at 2.24 Å beneath it as cut"}, "method": {"name": "r²SCAN on a slab", "program": "dft", "known_error": "In our r²SCAN tests, work functions were 0.2 eV too low on average and up to 0.7 (37 faces of 16 crystals), and five elements' mean surface energies within 21% of measurement; compounds' are untested."}, "notes": ["The surface stress is rough: in our test on one face of a metal, it went from 0.8 to 1.9 N/m with the mesh and the thickness.", "The cut breaks 16.6 Sc–N (2.22 to 2.25 Å) and 3.3 Mg–N (2.28 Å) bonds per nm², for the two new faces together.", "The slab is bare and stoichiometric. A learned potential (PET-OMat) chose its cut and starting positions, from which r²SCAN relaxed it. A reconstruction may have been missed, and no other thickness was tried."], "structure": {"cell": {"a": 5.495, "b": 9.514, "c": 5.492, "beta": 109.52}, "sites": [["Mg", "2a", 0, 0, 0], ["Sc", "2d", 0, 0.5, 0.5], ["Sc", "4g", 0, 0.3328, 0], ["Sc", "4h", 0, 0.1656, 0.5], ["N", "4i", 0.2546, 0, 0.7453], ["N", "8j", 0.2462, 0.3302, 0.7482]], "relaxed_in": "r²SCAN", "starting_structure": "a calculated one from the Alexandria database", "slab": {"atoms": 60, "thickness_A": 11.2, "surface_cell": {"a": 7.09, "b": 8.97, "gamma": 108.4}}}, "values": {"surface_energy_J_per_m2": 1.31, "work_function_eV": 4.55, "tensile_surface_stress_averaged_over_directions_N_per_m": 3.4, "outer_atoms_move_out_from_slab_middle_A": {"N": -0.02, "Sc": -0.05, "Mg": -0.1}}, "ground_state": {"method": "r²SCAN", "program": "dft", "energy_above_hull_meV_per_atom": 83, "magnetic_order": "none"}, "notes_on_the_results": {"notes": ["The remaining notes are on the crystal's structure and ground state.", "The ground state's Fermi level lies about 0.8 eV below a gap of about 0.9 eV, with 1 hole between them for every 12 atoms."]}, "run_times": {"this_property": ["The learned potential PET-OMat, first guess at the structure, which DFT may not use (12 atoms): 16 s on 4 vCPUs (AMD EPYC).", "The learned potential PET-OMat, screening and relaxations of candidate slabs, 3 runs (at most 112 atoms): from 31 s (1 face) to 3.9 min (17 faces) on 16 vCPUs, summing to 6.1 min.", "r²SCAN relaxation in a fixed cell, 2 runs (30 k-points, cell with vacuum): 2.0 min (72 atoms, 6 steps) and 2.1 min (60 atoms, 4 steps) on 16 vCPUs (Intel Xeon).", "r²SCAN single point, 3 runs: from 82 s (60 atoms, 56 k-points, cell with vacuum) to 3.6 min (72 atoms, 56 k-points, cell with vacuum) on 16 vCPUs (Intel Xeon), summing to 6.5 min.", "r²SCAN single point (12 atoms, 1,624 k-points): 1.7 min on 4 vCPUs (AMD EPYC).", "r²SCAN single point (60 atoms, 54 k-points, cell with vacuum): 4 s on one H100 GPU.", "r²SCAN single point (12 atoms, 1,566 k-points): 38 s on 16 vCPUs (AMD EPYC).", "r²SCAN relaxation in a fixed cell (60 atoms, 24 k-points, cell with vacuum, 4 steps): 4 s on one H100 GPU.", "Together these used 4.8 vCPU-hours and 8 s of an H100.", "These runs were for 3 cuts of its faces together."]}}